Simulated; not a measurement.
{"formula": "HfZr", "space_group": "Pmma", "property": "relaxed structure and formation energy", "method": {"name": "r²SCAN", "program": "dft", "known_error": "On alloys and other crystals with few anions or none in our tests, it missed measured formation enthalpies by 0.05 eV per atom and volumes by 1.5% on average. Its competing phases and elements may have used any of our builds. Put on one zero, their energies agreed within 0.13 meV per atom in nine of ten, but about one magnetic run in fifty ended in another state."}, "notes": ["A learned potential took the relaxation's first steps, and DFT finished it. No distortion of lower symmetry was looked for, except any that an order of spins or orbitals brings, so the crystal may be unstable against one.", "The values with spin–orbit coupling rest on a further run, with no atom moved. All the others leave it out.", "The hull is built from a list of measured and predicted phases of these elements, in the same method. Most of those were relaxed by a learned potential and then loosely by DFT, which in a few left the potential's cell as it was.", "In our tests the cohesive energies of 22 transition metals missed by 0.4 eV per atom on average, and a compound carries its elements' errors in proportion.", "The states at the Fermi level are averaged over about 0.1 eV.", "The formation energy is relative to hcp Hf and ω-Zr (lower in r²SCAN than its usual form)."], "caution": "Some of these results are doubtful; see the notes after them.", "structure": {"cell": {"a": 5.095, "b": 3.224, "c": 5.58}, "sites": [["Hf", "2e", 0.25, 0, 0.1656], ["Zr", "2f", 0.25, 0.5, 0.6684]], "relaxed_in": "r²SCAN", "before_relaxation": {"source": "a calculated one from the Alexandria database", "space_group": "Pmma", "cell": {"a": 5.109, "b": 3.217, "c": 5.571}, "sites": [["Hf", "2e", 0.25, 0, 0.1665], ["Zr", "2f", 0.25, 0.5, 0.6682]]}}, "values": {"formation_energy_eV_per_atom": 0.009, "energy_above_hull_meV_per_atom": 32, "cohesive_energy_eV_per_atom": 6.02, "band_gap_eV": 0.0, "states_at_fermi_level_per_eV_per_atom": 0.66, "unenhanced_sommerfeld_coefficient_mJ_per_K2_per_mol_of_atoms": 1.56, "density_g_per_cm3": 9.77, "volume_Å3_per_atom": 22.92, "magnetic_order": "none", "formation_energy_with_spin_orbit_eV_per_atom": 0.007, "band_gap_with_spin_orbit_eV": 0.0, "states_at_fermi_level_with_spin_orbit_per_eV_per_atom": 0.68, "dimensions_of_bonding": 3, "is_polar": false, "nearest_neighbours_Å": {"Hf–Hf": 3.15, "Hf–Zr": 3.15}, "neighbours": {"Hf": "4 Hf (2 at 3.15 and 2 at 3.22 Å) and 8 Zr (4 at 3.15, 2 at 3.21 and 2 at 3.24 Å) [anticuboctahedron]", "Zr": "8 Hf (4 at 3.15, 2 at 3.21 and 2 at 3.24 Å) and 4 Zr (2 at 3.17 and 2 at 3.22 Å) [anticuboctahedron]"}, "lowest_mixture_of_other_formulas": [{"formula": "HfZr2", "space_group": "P6/mmm", "share_of_atoms": 0.75, "formation_energy_eV_per_atom": -0.03, "structure_is_from": "OQMD"}, {"formula": "Hf", "share_of_atoms": 0.25}], "energy_above_that_mixture_meV_per_atom": 32}, "notes_on_the_results": {"notes": ["Another structure of this formula, one from the Materials Project in space group P-6m2, lies 1 meV per atom below the crystal, which counts as a tie, and has nearly the same volume.", "No lower state came from starting with parallel or opposed spins."]}, "run_times": {"relaxation_and_ground_state": ["The learned potential PET-MAD, first guess at the structure, which DFT may not use (4 atoms): 9 s on 4 vCPUs (AMD EPYC).", "r²SCAN single point, 11 runs: from 5 s (4 atoms, 350 k-points, light settings) to 27 s (8 atoms, 192 k-points, spin-polarised, light settings) on 4 vCPUs (AMD EPYC), summing to 2.5 min.", "r²SCAN relaxation (4 atoms, 400 k-points, 4 steps): 14 s on 4 vCPUs (AMD EPYC).", "r²SCAN relaxation (4 atoms, 2,340 k-points, 5 steps): 22 s on 16 vCPUs (AMD EPYC).", "r²SCAN single point with band energies (4 atoms, 504 k-points, bands at 386 k-points): 15 s on 4 vCPUs (AMD EPYC).", "r²SCAN single point with density of states (4 atoms, 1,782 k-points): 25 s on 4 vCPUs (AMD EPYC).", "r²SCAN+SOC single point with density of states (4 atoms, 1,782 k-points): 28 s on 16 vCPUs (AMD EPYC).", "Together these used 27 vCPU-minutes."]}}